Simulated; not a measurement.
{"formula": "Cd2TeS", "space_group": "I-42d", "property": "quasiparticle band gap", "method": {"name": "G₀W₀ from r²SCAN, without phonons or spin–orbit coupling, but for the values that name the coupling", "program": "dft", "known_error": "In our tests on 16 semiconductors with heavy atoms, none an oxide, G₀W₀ from r²SCAN missed the measured band gap by 0.2 eV on average without spin–orbit coupling, and by 0.13 with it."}, "notes": ["For the gap with spin–orbit coupling, each band edge is moved as the coupling moves it in r²SCAN.", "The DFT code gives the quasiparticle levels, and our own scripts extrapolate them in plane waves and k-points and interpolate them onto a denser mesh of k-points."], "caution": "The crystal's structure or ground state is in some doubt; see the notes after the results.", "structure": {"cell": {"a": 6.185, "c": 12.311}, "sites": [["Cd", "8d", 0.2867, 0.25, 0.125], ["Te", "4a", 0, 0, 0], ["S", "4b", 0, 0, 0.5]], "relaxed_in": "r²SCAN+rVV10", "starting_structure": "a calculated one from the Alexandria database"}, "values": {"band_gap_eV": 1.84, "gap_type": "direct", "valence_top_at": "Γ", "conduction_bottom_at": "Γ", "least_direct_gap_eV": 1.84, "numerical_error_eV": 0.06, "quasiparticle_weight_at_valence_top": 0.77, "quasiparticle_weight_at_conduction_bottom": 0.8, "gap_between_the_same_states_in_r²SCAN_eV": 1.23, "gap_between_the_same_states_with_bare_exchange_eV": 6.7, "band_gap_with_spin_orbit_eV": 1.72, "least_direct_gap_with_spin_orbit_eV": 1.72}, "ground_state": {"method": "r²SCAN+rVV10", "program": "dft", "energy_above_hull_meV_per_atom": 19, "band_gap_eV": 1.18, "band_gap_with_spin_orbit_eV": 1.06, "magnetic_order": "none"}, "notes_on_the_results": {"notes": ["G₀W₀ starts from r²SCAN without rVV10, whose gap on this structure is 1.23 eV.", "On 64 k-points, with the screening and the empty bands cut off at 100 eV, G₀W₀'s gap is an unconverged 1.73 eV. Extrapolating the mesh, from 32 and 64 points, changes that by +0.03 eV. Extrapolating the basis, by runs with harder PAW files and cutoffs of up to 260 eV on a coarser mesh, and by a remainder that is fitted to higher cutoffs in small cells, changes it by +0.08 eV. The numerical error is about ±0.06 eV, mostly from the basis.", "The remaining notes are on the crystal's structure and ground state.", "Learned potentials relaxed some other structures of this formula and put them higher, and DFT didn't calculate them, so one may still be lower."]}, "run_times": {"this_property": ["G₀W₀@r²SCAN quasiparticle energies with their ground state, 4 runs (8 atoms): from 12 s (4 k-points, 597 bands, 100 eV screening cutoff) to 51 s (32 k-points, 597 bands, 100 eV screening cutoff) on 4 vCPUs (AMD EPYC), summing to 2.0 min.", "G₀W₀@r²SCAN quasiparticle energies with their ground state, 2 runs (8 atoms): 25 s (4×4×4 k-mesh, 597 bands, 100 eV screening cutoff) and 43 s (4 k-points, 2,303 bands, 260 eV screening cutoff) on 16 vCPUs (AMD EPYC).", "r²SCAN+rVV10 single point with band energies (8 atoms, 36 k-points, bands at 10 k-points): 9 s on 4 vCPUs (AMD EPYC).", "r²SCAN single point, 2 runs (8 atoms): 9 s (36 k-points) and 17 s (200 k-points) on 4 vCPUs (AMD EPYC).", "r²SCAN single point with band energies, 2 runs (8 atoms, 36 k-points): 8 s (bands at 3 k-points) and 19 s (bands at 49 k-points) on 4 vCPUs (AMD EPYC).", "r²SCAN+SOC single point with band energies (8 atoms, 36 k-points, with a search for the band edges over many further k-points): 6 s on 16 vCPUs (AMD EPYC).", "Together these used 32 vCPU-minutes."]}}